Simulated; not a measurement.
{"formula": "Ca3Mg4Pt4", "space_group": "Immm", "property": "Bader charges", "method": {"name": "r²SCAN, with Bader's analysis of the density", "program": "our DFT code", "known_error": "In our tests on over 100 crystals, our DFT code's and VASP's mean charges of an element differed by 0.01 e in the median, and by about 0.3 e at most, in perchlorates, where our DFT code's match a calculation with all the electrons."}, "notes": ["Sites are numbered by element in the order of the structure's list, and are given only where an element's atoms differ by 0.05 e or more.", "A Bader charge is not an oxidation state: in a salt it's usually smaller, and in an alloy it also counts how the atoms share the space.", "Our own script averages the atoms' charges, and gives any maximum of the density on a bond between two like atoms of a non-metal or metalloid to those atoms.", "Electrons between the atoms, as in an electride, count as an atom's unless the density has a maximum there.", "The values leave out spin–orbit coupling."], "values": {"mean_charges_e": {"Ca": 1.39, "Mg": 1.49, "Pt": -2.53}, "charges_of_unlike_sites_e": {"Ca1": 1.44, "Ca2": 1.37, "Pt1": -2.04, "Pt2": -3.02}, "mean_basin_volumes_Å3": {"Ca": 14.0, "Mg": 7.0, "Pt": 40.6}}, "structure": {"cell": {"a": 4.213, "b": 7.729, "c": 14.264}, "sites": [["Ca", "2a", 0, 0, 0], ["Ca", "4j", 0.5, 0, 0.383], ["Mg", "8l", 0, 0.3055, 0.3269], ["Pt", "4h", 0, 0.178, 0.5], ["Pt", "4i", 0, 0, 0.2257]], "relaxed_in": "r²SCAN", "starting_structure": "a calculated one from the Alexandria database"}, "ground_state": {"method": "r²SCAN", "program": "our DFT code", "energy_above_hull_meV_per_atom": 45, "magnetic_order": "none"}, "run_times": {"this_property": ["Our DFT code, r²SCAN single point with Bader charges (11 atoms, 432 k-points): 12 s on 16 vCPUs (AMD EPYC)."]}}